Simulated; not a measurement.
{"formula": "KCu2HfBr8", "space_group": "P-1", "property": "effective masses", "method": {"name": "r²SCAN+rVV10 without spin–orbit coupling or phonons, as the bare bands' conductivity masses, averaged over each edge's carriers at 300 K", "program": "The DFT code and BoltzTraP2 26.3.1"}, "notes": ["A carrier's mass is the harmonic mean over directions.", "The distance to the next band is the least at one k-point, among the states within 0.1 eV of the edge.", "The moments are held in their order, which a real crystal may have lost at 300 K. Another order, even of nearly the same energy, can halve or double a heavy mass.", "The remaining notes are on the crystal's structure and ground state.", "r²SCAN binds monovalent Cu in halides too weakly against divalent Cu and the metal, by 0.3 to 0.5 eV for each Cu atom in our tests against measurement. So it makes the real CuCl, CuBr and CuI unstable, and halides with less Cu too stable.", "Without a U, the gap in r²SCAN+rVV10 of a compound with moments on an open d shell can be several times too narrow.", "r²SCAN+rVV10 can choose the wrong magnetic order, or give one to a crystal that really has none."], "caution": "Some of these results are doubtful; see the notes after them.", "values": {"electron_mass_mₑ": 8.6, "electron_masses_by_direction_mₑ": {"along b": 3.9, "at 16° from [10−1]": 14, "at 25° from a": 49}, "electron_density_of_states_mass_mₑ": 5.6, "effective_density_of_conduction_states_at_300_K_per_cm3": 3.3e+20, "distance_to_the_next_conduction_band_of_its_spin_eV": 2.06, "hole_mass_mₑ": 7.3, "hole_masses_by_direction_mₑ": {"at 4° from c": 3.6, "at 24° from a": 14, "at 23° from the normal to the ac plane": 17}, "hole_density_of_states_mass_mₑ": 6.5, "effective_density_of_valence_states_at_300_K_per_cm3": 4.1e+20, "distance_to_the_next_valence_band_of_its_spin_eV": 0.12}, "structure": {"cell": {"a": 6.465, "b": 6.843, "c": 8.823, "alpha": 69.69, "beta": 80.46, "gamma": 81.45}, "sites": [["K", "1a", 0, 0, 0], ["Cu", "2i", 0.5218, 0.4776, 0.1812], ["Hf", "1g", 0, 0.5, 0.5], ["Br", "2i", 0.0922, 0.5042, 0.781], ["Br", "2i", 0.1447, 0.8554, 0.3551], ["Br", "2i", 0.3714, 0.2981, 0.4518], ["Br", "2i", 0.4857, 0.7779, 0.9504]], "relaxed_in": "r²SCAN+rVV10", "starting_structure": "a calculated one from the Alexandria database"}, "ground_state": {"method": "r²SCAN+rVV10", "program": "dft", "energy_above_hull_meV_per_atom": 47, "magnetic_order": "antiferromagnetic"}, "notes_on_the_results": {"notes": ["The gap of these bands, 0.38 eV, is well under HSE06's, 0.93, so their edges may be other states than the real ones, or have other shapes.", "The magnetic cell is twice as large as the crystal's primitive cell. That folds the bands, so the next band can be the same one, brought from another wavevector."], "on_the_method": {"known_error": "We have no test on magnets or on bands as narrow as its electrons' and holes', whose masses depend strongly on the functional, and whose real carriers often hop as small polarons."}}, "run_times": {"this_property": ["r²SCAN+rVV10 single point with band energies, 5 runs (24 atoms, 60 k-points, spin-polarised): from 19 s (bands at 1 k-point) to 5.3 min (bands at 320 k-points) on 16 vCPUs, summing to 9.8 min.", "BoltzTraP2, band interpolation and Boltzmann transport (24 atoms, 12 bands, 286 irreducible k-points): 6 s on 4 vCPUs (Intel Xeon).", "Together these used 2.6 vCPU-hours."]}}